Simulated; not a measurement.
{"formula": "C8H4K2O4", "space_group": "P2_1/c", "property": "relaxed structure and formation energy", "method": {"name": "r²SCAN+rVV10", "program": "dft", "known_error": "On molecular and organic crystals with hydrogen in our tests, none with a Hubbard U, it put 14 formation energies 0.1 eV per atom below their measured enthalpies, and made volumes 5% too small, on average. Its competing phases and elements may have used one too. Put on one zero, their energies agreed within 0.13 meV per atom in nine of ten, but about one magnetic run in fifty ended in another state."}, "notes": ["The hull is built from a list of measured and predicted phases of these elements, in the same method. Most of those were relaxed by a learned potential and then loosely by DFT, which in a few left the potential's cell as it was.", "The formation energy leaves out zero-point energy, which matters with so much hydrogen.", "An organic compound can lie far above the hull and still keep, since its bonds change only over high barriers.", "The groups are judged by their atoms' distances, and leave out bonds to metals.", "A label such as H1 counts that element's sites, in the structure's order.", "The formation energy is relative to bcc K, H₂ molecules, graphite and O₂ molecules.", "Our list of phases has no other structure of this formula, so none was compared.", "The gap in r²SCAN+rVV10 is typically 20 to 30% too narrow, by our tests."], "structure": {"cell": {"a": 10.574, "b": 3.841, "c": 11.412, "beta": 114.55}, "sites": [["K", "4e", 0.1095, 0.1858, 0.1617], ["H", "4e", 0.3525, 0.7774, 0.7928], ["H", "4e", 0.4063, 0.1031, 0.6627], ["C", "4e", 0.2173, 0.714, 0.9469], ["C", "4e", 0.3635, 0.5998, 0.9748], ["C", "4e", 0.4174, 0.6543, 0.8835], ["C", "4e", 0.4476, 0.0567, 0.5916], ["O", "4e", 0.1455, 0.6646, 0.3362], ["O", "4e", 0.1745, 0.6813, 0.0344]], "relaxed_in": "r²SCAN+rVV10", "before_relaxation": {"source": "a measured one from the Crystallography Open Database", "space_group": "P2_1/c", "cell": {"a": 10.561, "b": 3.944, "c": 11.535, "beta": 113.08}, "sites": [["K", "4e", 0.1107, 0.2039, 0.1617], ["H", "4e", 0.3688, 0.7425, 0.8079], ["H", "4e", 0.4087, 0.0789, 0.6502], ["C", "4e", 0.2178, 0.7142, 0.9459], ["C", "4e", 0.3642, 0.6012, 0.9741], ["C", "4e", 0.4213, 0.6452, 0.8854], ["C", "4e", 0.4452, 0.0466, 0.5895], ["O", "4e", 0.1478, 0.6856, 0.3354], ["O", "4e", 0.1735, 0.6995, 0.0326]]}}, "values": {"formation_energy_eV_per_atom": -0.751, "energy_above_hull_meV_per_atom": 122, "cohesive_energy_eV_per_atom": 5.43, "band_gap_eV": 3.65, "gap_is_direct": true, "least_direct_gap_eV": 3.65, "density_g_per_cm3": 1.91, "volume_Å3_per_atom": 11.71, "magnetic_order": "none", "covalent_groups_of_non_metals_per_formula_unit": {"C8H4O4": 1}, "dimensions_of_bonding": 3, "is_polar": false, "nearest_neighbours_Å": {"H–C": 1.08, "C–O": 1.26, "C–C": 1.39, "K–O": 2.62}, "neighbours": {"K": "6 O at 2.62 to 2.95 Å", "H1 and H2": "1 C at 1.08 Å", "C1": "2 O at 1.26 Å (124° apart) and 1 C at 1.51 Å", "C2": "3 C (1 at 1.39, 1 at 1.40 and 1 at 1.51 Å)", "C3 and C4": "1 H at 1.08 Å and 2 C at 1.39 to 1.40 Å (C–C–C 120 to 121°)", "O1 and O2": "1 C at 1.26 Å and 3 K at 2.62 to 2.95 Å"}, "shortest_distances_of_other_pairs_Å": {"K–C": 3.17, "K–K": 3.73}, "lowest_mixture_of_other_formulas": [{"formula": "K4(CO3)2·3H2O", "space_group": "C2/c", "share_of_atoms": 0.389, "formation_energy_eV_per_atom": -1.595, "structure_is_from": "the Materials Project"}, {"formula": "C", "share_of_atoms": 0.361}, {"formula": "CH4", "space_group": "I-43m", "share_of_atoms": 0.139, "formation_energy_eV_per_atom": -0.258, "structure_is_from": "the Materials Project"}, {"formula": "K2CO3", "space_group": "P2_1/c", "share_of_atoms": 0.111, "formation_energy_eV_per_atom": -1.955, "structure_is_from": "the Materials Project"}], "energy_above_that_mixture_meV_per_atom": 122}, "measured": ["Measured at an unlisted temperature: a = 10.561 Å, b = 3.944 Å, c = 11.535 Å and β = 113.08° (Kaduk, Acta Crystallographica B, 2000; COD 2102064). The relaxed volume is 4.6% smaller. In the measured cell, the relaxed fractional coordinates put every atom but H within 0.09 Å of its measured place, and every H within 0.24 Å. A measured place of H is often rough, above all where it was found with X-rays, which hardly see H and put it too near the atom that it is bonded to.", "Measured: volume 12.28 Å³/atom (293 K, diffraction)."], "notes_on_the_results": {"notes": ["DFT reaches this structure both by itself and after a learned potential has taken the relaxation's first steps. No distortion of lower symmetry was looked for, except any that an order of spins or orbitals brings, so the crystal may be unstable against one.", "No moments survive from a start with parallel spins.", "The band gap is direct, at Γ."]}, "run_times": {"relaxation_and_ground_state": ["The learned potential PET-MAD, first guess at the structure, which DFT may not use (36 atoms): 17 s on 4 vCPUs (AMD EPYC).", "r²SCAN+rVV10 single point, 3 runs (36 atoms): from 10 s (24 k-points, spin-polarised) to 13 s (100 k-points) on 16 vCPUs (AMD EPYC), summing to 34 s.", "r²SCAN+rVV10 relaxation, 2 runs (36 atoms): 11 s (16 k-points, 8 steps) and 19 s (24 k-points, 10 steps) on 16 vCPUs (AMD EPYC).", "r²SCAN+rVV10 single point with band energies, 2 runs (36 atoms, 24 k-points): 10 s (bands at 24 k-points) and 12 s (bands at 71 k-points) on 16 vCPUs (AMD EPYC).", "Together these used 24 vCPU-minutes."]}}